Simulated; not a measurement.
{"material": "amorphous Zr₀.₉Ti₀.₁O₂ on GaN", "family": "amorphous insulators on GaN and silicon carbide", "design": {"channel": "GaN", "host": "Zr", "guest": "Ti", "share": 0.1, "nitrogen": 0}, "what": "one periodic stack of amorphous Zr₀.₉Ti₀.₁O₂ and GaN(0001), with two interfaces", "formula": "Ga120Ti4Zr31H18N120O79", "method": "Quenched from the melt with the learned potential PET-MAD, and partly relaxed in r²SCAN with the channel's inner planes held. The barriers use this stack's line-up, HSE06 edges for the channel, and dielectric-dependent PBE0 edges for the vibrating glass. The channel is two mirrored halves, whose backs are capped with hydrogen and face each other across a gap.", "check_against_measurements": {"summary": "Barriers for holes were compared with 18 photoemission values from three groups, mostly of simple oxides on GaN. A change of insulator within one group's values was 0.63 eV off, against 1.03 eV for predicting no change, but among the metal oxides alone it was hardly better than predicting no change. Barriers for electrons failed the same check (1.6 eV off, no better than no change), and oxynitrides, the interface's own dipole and the other properties are unchecked.", "properties": {"barrier for holes": {"bar": "missed, with an error in a change of 0.63 eV, where 0.5 was allowed and predicting no change gives 1.03", "least_change_taken_as_resolved": "0.65 eV"}}, "failed": {"barrier for electrons": "an error in a change of 1.63 eV, against a bar of 0.50 and 1.60 for predicting no change"}}, "known_limit": "Against 12 measured cases on GaN and SiC, ten of this method's conduction edges were within about 0.8 eV, as often high as low. MgO's was about 3 eV too low, and that of an oxide of Al and Ti 1.5 eV too high. So a change in the barrier for electrons between insulators was no better than predicting none.", "caveats": ["By our own rule, a cell is partly crystallised if its cations' strongest Bragg peak is over half a perfect crystal's. Glassy ones have 0.15 to 0.4 of it, and some lie between.", "The hybrid's gaps of these glasses can miss those of real films by about 2 eV either way. Silica's is 9.9 eV against a measured 8.9 (Afanas'ev and Stesmans, 2000), and MgO's barriers on GaN are 2.3 eV for holes and 0.1 for electrons, against a measured 1.2 and 2.8 (Supardan and colleagues, 2019)."], "against_photoemission": "This very pair wasn't compared. In the check's ZrO₂ on GaN, the insulator's conduction edge over the channel's valence edge is 0.32 eV below one group's measured value, and the barrier for holes is 0.75 eV above one group's measured value. This design may miss by another amount.", "quench_ps": 13.8, "partly_crystallised": false, "strongest_bragg_peak_of_the_cations": 0.295, "barriers_ev": {"electrons": 1.434, "holes": 0.94}, "r2scan_gap_at_one_k_point_ev": 2.213, "largest_force_left_ev_angstrom": 0.119, "structure_from_learned_potential": {"lattice_angstrom": [[9.567, 5.524, 0.0], [-9.567, 5.524, 0.0], [0.0, 0.0, 44.205]], "sites_fractional": [["Ga", 0.0023, 0.5, 0.6373], ["Ga", 0.1665, 0.8322, 0.6324], ["Ga", 0.9989, 0.0029, 0.6345], ["Ga", 0.1673, 0.335, 0.6358], ["Ga", 0.3323, 0.6663, 0.6325], ["Ga", 0.3345, 0.1664, 0.6316], ["Ga", 0.4978, 0.5008, 0.6346], ["Ga", 0.6684, 0.8393, 0.6334], ["Ga", 0.4991, 0.9993, 0.6369], ["Ga", 0.6661, 0.3385, 0.6388], ["Ga", 0.834, 0.6685, 0.6274], ["Ga", 0.837, 0.1669, 0.6378], ["N", 0.1633, 0.6636, 0.6196], ["N", 0.3346, 0.9987, 0.6193], ["N", 0.1662, 0.1678, 0.62], ["N", 0.3333, 0.4995, 0.6195], ["N", 0.5002, 0.8352, 0.6196], ["N", 0.503, 0.3369, 0.6204], ["N", 0.666, 0.6679, 0.6202], ["N", 0.8345, 0.0031, 0.6197], ["N", 0.6689, 0.1713, 0.6237], ["N", 0.8348, 0.5004, 0.6216], ["N", 0.9996, 0.836, 0.6191], ["N", 0.9988, 0.3344, 0.621], ["Ga", 0.1656, 0.6652, 0.5758], ["Ga", 0.3346, 0.9998, 0.5756], ["Ga", 0.1664, 0.1674, 0.576], ["Ga", 0.3327, 0.4992, 0.5758], ["Ga", 0.4998, 0.8342, 0.5759], ["Ga", 0.5015, 0.3342, 0.5762], ["Ga", 0.6648, 0.6667, 0.5752], ["Ga", 0.8338, 0.0014, 0.576], ["Ga", 0.6673, 0.1673, 0.5779], ["Ga", 0.8336, 0.4975, 0.5761], ["Ga", 0.0014, 0.8354, 0.5748], ["Ga", 0.9996, 0.3331, 0.577], ["N", 0.0, 0.5, 0.5615], ["N", 0.1667, 0.8333, 0.5615], ["N", 0.0, 0.0, 0.5615], ["N", 0.1667, 0.3333, 0.5615], ["N", 0.3333, 0.6667, 0.5615], ["N", 0.3333, 0.1667, 0.5615], ["N", 0.5, 0.5, 0.5615], ["N", 0.6667, 0.8333, 0.5615], ["N", 0.5, 0.0, 0.5615], ["N", 0.6667, 0.3333, 0.5615], ["N", 0.8333, 0.6667, 0.5615], ["N", 0.8333, 0.1667, 0.5615], ["Ga", 0.0, 0.5, 0.5172], ["Ga", 0.1667, 0.8333, 0.5172], ["Ga", 0.0, 0.0, 0.5172], ["Ga", 0.1667, 0.3333, 0.5172], ["Ga", 0.3333, 0.6667, 0.5172], ["Ga", 0.3333, 0.1667, 0.5172], ["Ga", 0.5, 0.5, 0.5172], ["Ga", 0.6667, 0.8333, 0.5172], ["Ga", 0.5, 0.0, 0.5172], ["Ga", 0.6667, 0.3333, 0.5172], ["Ga", 0.8333, 0.6667, 0.5172], ["Ga", 0.8333, 0.1667, 0.5172], ["N", 0.1667, 0.6667, 0.5027], ["N", 0.3333, 1.0, 0.5027], ["N", 0.1667, 0.1667, 0.5027], ["N", 0.3333, 0.5, 0.5027], ["N", 0.5, 0.8333, 0.5027], ["N", 0.5, 0.3333, 0.5027], ["N", 0.6667, 0.6667, 0.5027], ["N", 0.8333, 1.0, 0.5027], ["N", 0.6667, 0.1667, 0.5027], ["N", 0.8333, 0.5, 0.5027], ["N", 0.0, 0.8333, 0.5027], ["N", 1.0, 0.3333, 0.5027], ["Ga", 0.1667, 0.6667, 0.4585], ["Ga", 0.3333, 1.0, 0.4585], ["Ga", 0.1667, 0.1667, 0.4585], ["Ga", 0.3333, 0.5, 0.4585], ["Ga", 0.5, 0.8333, 0.4585], ["Ga", 0.5, 0.3333, 0.4585], ["Ga", 0.6667, 0.6667, 0.4585], ["Ga", 0.8333, 1.0, 0.4585], ["Ga", 0.6667, 0.1667, 0.4585], ["Ga", 0.8333, 0.5, 0.4585], ["Ga", 0.0, 0.8333, 0.4585], ["Ga", 1.0, 0.3333, 0.4585], ["N", 0.0, 0.5, 0.444], ["N", 0.1667, 0.8333, 0.444], ["N", 0.0, 0.0, 0.444], ["N", 0.1667, 0.3333, 0.444], ["N", 0.3333, 0.6667, 0.444], ["N", 0.3333, 0.1667, 0.444], ["N", 0.5, 0.5, 0.444], ["N", 0.6667, 0.8333, 0.444], ["N", 0.5, 0.0, 0.444], ["N", 0.6667, 0.3333, 0.444], ["N", 0.8333, 0.6667, 0.444], ["N", 0.8333, 0.1667, 0.444], ["Ga", 0.0, 0.5, 0.3997], ["Ga", 0.1667, 0.8333, 0.3997], ["Ga", 0.0, 0.0, 0.3997], ["Ga", 0.1667, 0.3333, 0.3997], ["Ga", 0.3333, 0.6667, 0.3997], ["Ga", 0.3333, 0.1667, 0.3997], ["Ga", 0.5, 0.5, 0.3997], ["Ga", 0.6667, 0.8333, 0.3997], ["Ga", 0.5, 0.0, 0.3997], ["Ga", 0.6667, 0.3333, 0.3997], ["Ga", 0.8333, 0.6667, 0.3997], ["Ga", 0.8333, 0.1667, 0.3997], ["N", 0.1667, 0.6667, 0.3852], ["N", 0.3333, 1.0, 0.3852], ["N", 0.1667, 0.1667, 0.3852], ["N", 0.3333, 0.5, 0.3852], ["N", 0.5, 0.8333, 0.3852], ["N", 0.5, 0.3333, 0.3852], ["N", 0.6667, 0.6667, 0.3852], ["N", 0.8333, 1.0, 0.3852], ["N", 0.6667, 0.1667, 0.3852], ["N", 0.8333, 0.5, 0.3852], ["N", 0.0, 0.8333, 0.3852], ["N", 1.0, 0.3333, 0.3852], ["H", 0.3333, 1.0, 0.3622], ["H", 0.1667, 0.1667, 0.3622], ["H", 0.3333, 0.5, 0.3622], ["H", 0.5, 0.8333, 0.3622], ["H", 0.6667, 0.6667, 0.3622], ["H", 0.6667, 0.1667, 0.3622], ["H", 0.8333, 0.5, 0.3622], ["H", 0.0, 0.8333, 0.3622], ["H", 1.0, 0.3333, 0.3622], ["Ga", 0.0014, 0.4971, 0.0029], ["Ga", 0.1684, 0.8295, 0.0022], ["Ga", 0.0023, 0.0003, 0.9988], ["Ga", 0.1683, 0.3353, 0.9983], ["Ga", 0.3371, 0.6703, 0.0011], ["Ga", 0.3355, 0.1674, 0.9986], ["Ga", 0.5021, 0.5007, 0.9994], ["Ga", 0.6723, 0.8321, 0.9972], ["Ga", 0.4987, 0.9991, 0.9981], ["Ga", 0.668, 0.3308, 0.9995], ["Ga", 0.8344, 0.6651, 0.0013], ["Ga", 0.8313, 0.1589, 0.0019], ["N", 0.1682, 0.6627, 0.0162], ["N", 0.3335, 0.9996, 0.0143], ["N", 0.1694, 0.1686, 0.0131], ["N", 0.3361, 0.5014, 0.0143], ["N", 0.5074, 0.8372, 0.0133], ["N", 0.5032, 0.3349, 0.0137], ["N", 0.6683, 0.6662, 0.0142], ["N", 0.8343, 0.9953, 0.0149], ["N", 0.6648, 0.1633, 0.0143], ["N", 0.8326, 0.4974, 0.015], ["N", 0.0016, 0.8329, 0.0142], ["N", 0.9993, 0.3282, 0.0147], ["Ga", 0.1673, 0.6662, 0.0597], ["Ga", 0.3342, 0.0007, 0.0585], ["Ga", 0.1672, 0.1672, 0.0578], ["Ga", 0.3337, 0.4999, 0.0584], ["Ga", 0.5022, 0.8348, 0.0579], ["Ga", 0.5005, 0.3338, 0.0581], ["Ga", 0.6664, 0.667, 0.0584], ["Ga", 0.8331, 0.9985, 0.0586], ["Ga", 0.6659, 0.166, 0.0585], ["Ga", 0.8325, 0.4993, 0.0591], ["Ga", 0.0001, 0.8338, 0.0586], ["Ga", 0.0005, 0.3322, 0.0589], ["N", 0.0, 0.5, 0.0732], ["N", 0.1667, 0.8333, 0.0732], ["N", 0.0, 0.0, 0.0732], ["N", 0.1667, 0.3333, 0.0732], ["N", 0.3333, 0.6667, 0.0732], ["N", 0.3333, 0.1667, 0.0732], ["N", 0.5, 0.5, 0.0732], ["N", 0.6667, 0.8333, 0.0732], ["N", 0.5, 0.0, 0.0732], ["N", 0.6667, 0.3333, 0.0732], ["N", 0.8333, 0.6667, 0.0732], ["N", 0.8333, 0.1667, 0.0732], ["Ga", 0.0, 0.5, 0.1175], ["Ga", 0.1667, 0.8333, 0.1175], ["Ga", 0.0, 0.0, 0.1175], ["Ga", 0.1667, 0.3333, 0.1175], ["Ga", 0.3333, 0.6667, 0.1175], ["Ga", 0.3333, 0.1667, 0.1175], ["Ga", 0.5, 0.5, 0.1175], ["Ga", 0.6667, 0.8333, 0.1175], ["Ga", 0.5, 0.0, 0.1175], ["Ga", 0.6667, 0.3333, 0.1175], ["Ga", 0.8333, 0.6667, 0.1175], ["Ga", 0.8333, 0.1667, 0.1175], ["N", 0.1667, 0.6667, 0.132], ["N", 0.3333, 1.0, 0.132], ["N", 0.1667, 0.1667, 0.132], ["N", 0.3333, 0.5, 0.132], ["N", 0.5, 0.8333, 0.132], ["N", 0.5, 0.3333, 0.132], ["N", 0.6667, 0.6667, 0.132], ["N", 0.8333, 1.0, 0.132], ["N", 0.6667, 0.1667, 0.132], ["N", 0.8333, 0.5, 0.132], ["N", 0.0, 0.8333, 0.132], ["N", 1.0, 0.3333, 0.132], ["Ga", 0.1667, 0.6667, 0.1763], ["Ga", 0.3333, 1.0, 0.1763], ["Ga", 0.1667, 0.1667, 0.1763], ["Ga", 0.3333, 0.5, 0.1763], ["Ga", 0.5, 0.8333, 0.1763], ["Ga", 0.5, 0.3333, 0.1763], ["Ga", 0.6667, 0.6667, 0.1763], ["Ga", 0.8333, 1.0, 0.1763], ["Ga", 0.6667, 0.1667, 0.1763], ["Ga", 0.8333, 0.5, 0.1763], ["Ga", 0.0, 0.8333, 0.1763], ["Ga", 1.0, 0.3333, 0.1763], ["N", 0.0, 0.5, 0.1907], ["N", 0.1667, 0.8333, 0.1907], ["N", 0.0, 0.0, 0.1907], ["N", 0.1667, 0.3333, 0.1907], ["N", 0.3333, 0.6667, 0.1907], ["N", 0.3333, 0.1667, 0.1907], ["N", 0.5, 0.5, 0.1907], ["N", 0.6667, 0.8333, 0.1907], ["N", 0.5, 0.0, 0.1907], ["N", 0.6667, 0.3333, 0.1907], ["N", 0.8333, 0.6667, 0.1907], ["N", 0.8333, 0.1667, 0.1907], ["Ga", 0.0, 0.5, 0.235], ["Ga", 0.1667, 0.8333, 0.235], ["Ga", 0.0, 0.0, 0.235], ["Ga", 0.1667, 0.3333, 0.235], ["Ga", 0.3333, 0.6667, 0.235], ["Ga", 0.3333, 0.1667, 0.235], ["Ga", 0.5, 0.5, 0.235], ["Ga", 0.6667, 0.8333, 0.235], ["Ga", 0.5, 0.0, 0.235], ["Ga", 0.6667, 0.3333, 0.235], ["Ga", 0.8333, 0.6667, 0.235], ["Ga", 0.8333, 0.1667, 0.235], ["N", 0.1667, 0.6667, 0.2495], ["N", 0.3333, 1.0, 0.2495], ["N", 0.1667, 0.1667, 0.2495], ["N", 0.3333, 0.5, 0.2495], ["N", 0.5, 0.8333, 0.2495], ["N", 0.5, 0.3333, 0.2495], ["N", 0.6667, 0.6667, 0.2495], ["N", 0.8333, 1.0, 0.2495], ["N", 0.6667, 0.1667, 0.2495], ["N", 0.8333, 0.5, 0.2495], ["N", 0.0, 0.8333, 0.2495], ["N", 1.0, 0.3333, 0.2495], ["H", 0.3333, 1.0, 0.2726], ["H", 0.1667, 0.1667, 0.2726], ["H", 0.3333, 0.5, 0.2726], ["H", 0.5, 0.8333, 0.2726], ["H", 0.6667, 0.6667, 0.2726], ["H", 0.6667, 0.1667, 0.2726], ["H", 0.8333, 0.5, 0.2726], ["H", 0.0, 0.8333, 0.2726], ["H", 1.0, 0.3333, 0.2726], ["Zr", 0.8752, 0.4779, 0.8029], ["O", 0.1611, 0.344, 0.6766], ["O", 0.023, 0.1165, 0.7953], ["O", 0.2604, 0.2037, 0.7221], ["O", 0.9542, 0.3426, 0.7919], ["Zr", 0.199, 0.7039, 0.7051], ["Zr", 0.8555, 0.0065, 0.93], ["O", 0.8346, 0.6525, 0.9584], ["O", 0.5611, 0.5863, 0.8537], ["O", 0.8273, 0.3604, 0.8454], ["O", 0.509, 0.5289, 0.9572], ["O", 0.8166, 0.5551, 0.7658], ["Zr", 0.6876, 0.6525, 0.9274], ["O", 0.099, 0.4094, 0.8594], ["O", 0.151, 0.8255, 0.6735], ["O", 0.9276, 0.1348, 0.8467], ["Zr", 0.6616, 0.628, 0.753], ["O", 0.4896, 0.1716, 0.7241], ["O", 0.6776, 0.3081, 0.9571], ["O", 0.2293, 0.3519, 0.7763], ["O", 0.589, 0.0674, 0.8461], ["O", 0.023, 0.6519, 0.7278], ["O", 0.4908, 0.5095, 0.6769], ["O", 0.3534, 0.6978, 0.9593], ["O", 0.2714, 0.6535, 0.9036], ["Zr", 0.5035, 0.6916, 0.6998], ["O", 0.4561, 0.7532, 0.7836], ["O", 0.5639, 0.5507, 0.7941], ["O", 0.7003, 0.2615, 0.8998], ["O", 0.4537, 0.5457, 0.735], ["O", 0.5434, 0.059, 0.7698], ["Zr", 0.3203, 0.8337, 0.9293], ["Zr", 0.0177, 0.8801, 0.8832], ["Zr", 0.456, 0.333, 0.7029], ["O", 0.6174, 0.4634, 0.8994], ["Zr", 0.1142, 0.2561, 0.8836], ["O", 0.7071, 0.3045, 0.7836], ["Zr", 0.8516, 0.3154, 0.9358], ["O", 0.8518, 0.3389, 0.7301], ["O", 0.874, 0.6691, 0.8987], ["Ti", 0.4128, 0.0791, 0.8605], ["O", 0.8706, 0.1563, 0.6786], ["Ti", 0.881, 0.989, 0.8192], ["O", 0.5231, 0.6643, 0.9089], ["O", 0.2341, 0.279, 0.8458], ["Ti", 0.6883, 0.656, 0.8213], ["O", 0.2294, 0.5427, 0.8107], ["O", 0.8215, 0.1429, 0.9596], ["Zr", 0.1503, 0.8613, 0.8207], ["Ti", 0.5291, 0.2304, 0.7647], ["Zr", 0.8175, 0.4924, 0.7156], ["O", 0.3681, 0.1822, 0.958], ["Zr", 0.3414, 0.533, 0.9353], ["O", 0.8105, 0.673, 0.7192], ["Zr", 0.1108, 0.3292, 0.8149], ["O", 0.0399, 0.0577, 0.8991], ["O", 0.749, 0.0315, 0.7969], ["O", 0.3565, 0.9449, 0.82], ["O", 0.6977, 0.0422, 0.7274], ["O", 0.1858, 0.381, 0.9579], ["Zr", 0.7892, 0.1811, 0.764], ["O", 0.6903, 0.9874, 0.8935], ["Zr", 0.4912, 0.9875, 0.7218], ["O", 0.369, 0.2, 0.779], ["Zr", 0.2258, 0.6209, 0.8569], ["O", 0.1368, 0.8209, 0.9086], ["Zr", 0.9941, 0.654, 0.9345], ["O", 0.4731, 0.9981, 0.9559], ["O", 0.398, 0.2008, 0.8932], ["O", 0.302, 0.3938, 0.8995], ["O", 0.9646, 0.1693, 0.7357], ["O", 0.7963, 0.8325, 0.8999], ["Zr", 0.8386, 0.9847, 0.7085], ["O", 0.9981, 0.9863, 0.676], ["O", 0.9816, 0.4881, 0.961], ["O", 0.8131, 0.7759, 0.7842], ["O", 0.7876, 0.5656, 0.8338], ["O", 0.6995, 0.8372, 0.8331], ["O", 0.426, 0.9944, 0.8988], ["O", 0.5993, 0.4133, 0.7377], ["O", 0.3968, 0.7672, 0.7259], ["Zr", 0.3156, 0.5642, 0.7659], ["O", 0.3405, 0.1618, 0.6731], ["Zr", 0.4966, 0.1751, 0.9298], ["O", 0.675, 0.7984, 0.7294], ["Zr", 0.7687, 0.1684, 0.8673], ["O", 0.6646, 0.3856, 0.6796], ["O", 0.1279, 0.9469, 0.7822], ["Zr", 0.4386, 0.3724, 0.867], ["O", 0.1648, 0.7897, 0.9614], ["O", 0.9397, 0.4866, 0.9056], ["O", 0.9985, 0.4991, 0.68], ["O", 0.1736, 0.5184, 0.7313], ["O", 0.9279, 0.2203, 0.9058], ["Zr", 0.0255, 0.3374, 0.7061], ["Zr", 0.5977, 0.7964, 0.8744], ["O", 0.6735, 0.8414, 0.6748], ["Zr", 0.1741, 0.0024, 0.6988], ["O", 0.2144, 0.9885, 0.8594], ["Zr", 0.5267, 0.9197, 0.8087], ["O", 0.9636, 0.8836, 0.8384], ["O", 0.0447, 0.6833, 0.7928], ["O", 0.4914, 0.9834, 0.6778], ["O", 0.3297, 0.6669, 0.6739], ["O", 0.1018, 0.6928, 0.8501], ["O", 0.4333, 0.7722, 0.8492], ["O", 0.9919, 0.0067, 0.9579], ["Zr", 0.1712, 0.1408, 0.7638], ["O", 0.7058, 0.8296, 0.9555], ["Zr", 0.9797, 0.7683, 0.7581], ["Zr", 0.7858, 0.472, 0.8771], ["O", 0.4943, 0.2556, 0.8425], ["O", 0.0221, 0.9589, 0.7324], ["O", 0.259, 0.9037, 0.7243]]}, "structure_after_r2scan": {"lattice_angstrom": [[9.567, 5.524, 0.0], [-9.567, 5.524, 0.0], [0.0, 0.0, 44.205]], "sites_fractional": [["Ga", 0.0002, 0.4988, 0.6374], ["Ga", 0.1657, 0.8312, 0.6326], ["Ga", 0.9981, 0.002, 0.6346], ["Ga", 0.1664, 0.3346, 0.6361], ["Ga", 0.3312, 0.6655, 0.6329], ["Ga", 0.3334, 0.1652, 0.6318], ["Ga", 0.4969, 0.4999, 0.6347], ["Ga", 0.6675, 0.8384, 0.6336], ["Ga", 0.4983, 0.9982, 0.637], ["Ga", 0.6649, 0.3373, 0.6386], ["Ga", 0.8334, 0.6684, 0.6278], ["Ga", 0.8362, 0.166, 0.638], ["N", 0.1623, 0.6627, 0.6198], ["N", 0.3339, 0.9978, 0.6194], ["N", 0.1655, 0.1674, 0.6201], ["N", 0.3324, 0.4989, 0.6196], ["N", 0.4994, 0.8342, 0.6197], ["N", 0.5017, 0.3359, 0.6204], ["N", 0.6651, 0.6672, 0.6203], ["N", 0.8337, 0.0024, 0.6198], ["N", 0.668, 0.1702, 0.6236], ["N", 0.8336, 0.5, 0.6215], ["N", 0.9993, 0.8354, 0.6191], ["N", 0.998, 0.3337, 0.6212], ["Ga", 0.1656, 0.6652, 0.5759], ["Ga", 0.3345, 0.9997, 0.5757], ["Ga", 0.1663, 0.1675, 0.5761], ["Ga", 0.3325, 0.4991, 0.576], ["Ga", 0.4997, 0.8341, 0.576], ["Ga", 0.5012, 0.3342, 0.5763], ["Ga", 0.6647, 0.6667, 0.5754], ["Ga", 0.8337, 0.0014, 0.5761], ["Ga", 0.6673, 0.1671, 0.578], ["Ga", 0.8336, 0.4976, 0.5762], ["Ga", 0.0013, 0.8353, 0.5749], ["Ga", 0.9995, 0.333, 0.5771], ["N", 0.0, 0.5, 0.5615], ["N", 0.1667, 0.8333, 0.5615], ["N", 0.0, 0.0, 0.5615], ["N", 0.1667, 0.3333, 0.5615], ["N", 0.3333, 0.6667, 0.5615], ["N", 0.3333, 0.1667, 0.5615], ["N", 0.5, 0.5, 0.5615], ["N", 0.6667, 0.8333, 0.5615], ["N", 0.5, 0.0, 0.5615], ["N", 0.6667, 0.3333, 0.5615], ["N", 0.8333, 0.6667, 0.5615], ["N", 0.8333, 0.1667, 0.5615], ["Ga", 0.0, 0.5, 0.5172], ["Ga", 0.1667, 0.8333, 0.5172], ["Ga", 0.0, 0.0, 0.5172], ["Ga", 0.1667, 0.3333, 0.5172], ["Ga", 0.3333, 0.6667, 0.5172], ["Ga", 0.3333, 0.1667, 0.5172], ["Ga", 0.5, 0.5, 0.5172], ["Ga", 0.6667, 0.8333, 0.5172], ["Ga", 0.5, 0.0, 0.5172], ["Ga", 0.6667, 0.3333, 0.5172], ["Ga", 0.8333, 0.6667, 0.5172], ["Ga", 0.8333, 0.1667, 0.5172], ["N", 0.1667, 0.6667, 0.5027], ["N", 0.3333, 1.0, 0.5027], ["N", 0.1667, 0.1667, 0.5027], ["N", 0.3333, 0.5, 0.5027], ["N", 0.5, 0.8333, 0.5027], ["N", 0.5, 0.3333, 0.5027], ["N", 0.6667, 0.6667, 0.5027], ["N", 0.8333, 1.0, 0.5027], ["N", 0.6667, 0.1667, 0.5027], ["N", 0.8333, 0.5, 0.5027], ["N", 0.0, 0.8333, 0.5027], ["N", 1.0, 0.3333, 0.5027], ["Ga", 0.1667, 0.6667, 0.4585], ["Ga", 0.3333, 1.0, 0.4585], ["Ga", 0.1667, 0.1667, 0.4585], ["Ga", 0.3333, 0.5, 0.4585], ["Ga", 0.5, 0.8333, 0.4585], ["Ga", 0.5, 0.3333, 0.4585], ["Ga", 0.6667, 0.6667, 0.4585], ["Ga", 0.8333, 1.0, 0.4585], ["Ga", 0.6667, 0.1667, 0.4585], ["Ga", 0.8333, 0.5, 0.4585], ["Ga", 0.0, 0.8333, 0.4585], ["Ga", 1.0, 0.3333, 0.4585], ["N", 0.0, 0.5, 0.444], ["N", 0.1667, 0.8333, 0.444], ["N", 0.0, 0.0, 0.444], ["N", 0.1667, 0.3333, 0.444], ["N", 0.3333, 0.6667, 0.444], ["N", 0.3333, 0.1667, 0.444], ["N", 0.5, 0.5, 0.444], ["N", 0.6667, 0.8333, 0.444], ["N", 0.5, 0.0, 0.444], ["N", 0.6667, 0.3333, 0.444], ["N", 0.8333, 0.6667, 0.444], ["N", 0.8333, 0.1667, 0.444], ["Ga", 0.0, 0.5, 0.3997], ["Ga", 0.1667, 0.8333, 0.3997], ["Ga", 0.0, 0.0, 0.3997], ["Ga", 0.1667, 0.3333, 0.3997], ["Ga", 0.3333, 0.6667, 0.3997], ["Ga", 0.3333, 0.1667, 0.3997], ["Ga", 0.5, 0.5, 0.3997], ["Ga", 0.6667, 0.8333, 0.3997], ["Ga", 0.5, 0.0, 0.3997], ["Ga", 0.6667, 0.3333, 0.3997], ["Ga", 0.8333, 0.6667, 0.3997], ["Ga", 0.8333, 0.1667, 0.3997], ["N", 0.1667, 0.6667, 0.3852], ["N", 0.3333, 1.0, 0.3852], ["N", 0.1667, 0.1667, 0.3852], ["N", 0.3333, 0.5, 0.3852], ["N", 0.5, 0.8333, 0.3852], ["N", 0.5, 0.3333, 0.3852], ["N", 0.6667, 0.6667, 0.3852], ["N", 0.8333, 1.0, 0.3852], ["N", 0.6667, 0.1667, 0.3852], ["N", 0.8333, 0.5, 0.3852], ["N", 0.0, 0.8333, 0.3852], ["N", 1.0, 0.3333, 0.3852], ["H", 0.3333, 1.0, 0.3622], ["H", 0.1667, 0.1667, 0.3622], ["H", 0.3333, 0.5, 0.3622], ["H", 0.5, 0.8333, 0.3622], ["H", 0.6667, 0.6667, 0.3622], ["H", 0.6667, 0.1667, 0.3622], ["H", 0.8333, 0.5, 0.3622], ["H", 0.0, 0.8333, 0.3622], ["H", 1.0, 0.3333, 0.3622], ["Ga", 0.0009, 0.4978, 0.0028], ["Ga", 0.1677, 0.8298, 0.0021], ["Ga", 0.0016, 0.0015, 0.999], ["Ga", 0.1682, 0.3366, 0.9985], ["Ga", 0.337, 0.6713, 0.0011], ["Ga", 0.335, 0.1683, 0.9989], ["Ga", 0.5016, 0.502, 0.9993], ["Ga", 0.672, 0.8331, 0.9972], ["Ga", 0.4981, 0.9999, 0.9982], ["Ga", 0.6675, 0.3316, 0.9995], ["Ga", 0.8337, 0.6656, 0.0012], ["Ga", 0.8307, 0.1599, 0.0018], ["N", 0.168, 0.6632, 0.0162], ["N", 0.3329, 1.0, 0.0144], ["N", 0.1691, 0.1697, 0.0133], ["N", 0.3362, 0.5027, 0.0144], ["N", 0.5071, 0.8381, 0.0134], ["N", 0.5031, 0.336, 0.0137], ["N", 0.6682, 0.6672, 0.0142], ["N", 0.8337, 0.9964, 0.015], ["N", 0.6643, 0.1641, 0.0143], ["N", 0.8322, 0.4982, 0.015], ["N", 0.0012, 0.8336, 0.0141], ["N", 0.9989, 0.3291, 0.0147], ["Ga", 0.1673, 0.6662, 0.0596], ["Ga", 0.334, 0.0007, 0.0585], ["Ga", 0.1671, 0.1673, 0.0578], ["Ga", 0.3337, 0.5001, 0.0584], ["Ga", 0.5022, 0.8349, 0.0579], ["Ga", 0.5005, 0.334, 0.0581], ["Ga", 0.6664, 0.6671, 0.0583], ["Ga", 0.833, 0.9987, 0.0586], ["Ga", 0.6658, 0.166, 0.0585], ["Ga", 0.8324, 0.4995, 0.059], ["Ga", 0.0, 0.8339, 0.0586], ["Ga", 0.0004, 0.3323, 0.0588], ["N", 0.0, 0.5, 0.0732], ["N", 0.1667, 0.8333, 0.0732], ["N", 0.0, 0.0, 0.0732], ["N", 0.1667, 0.3333, 0.0732], ["N", 0.3333, 0.6667, 0.0732], ["N", 0.3333, 0.1667, 0.0732], ["N", 0.5, 0.5, 0.0732], ["N", 0.6667, 0.8333, 0.0732], ["N", 0.5, 0.0, 0.0732], ["N", 0.6667, 0.3333, 0.0732], ["N", 0.8333, 0.6667, 0.0732], ["N", 0.8333, 0.1667, 0.0732], ["Ga", 0.0, 0.5, 0.1175], ["Ga", 0.1667, 0.8333, 0.1175], ["Ga", 0.0, 0.0, 0.1175], ["Ga", 0.1667, 0.3333, 0.1175], ["Ga", 0.3333, 0.6667, 0.1175], ["Ga", 0.3333, 0.1667, 0.1175], ["Ga", 0.5, 0.5, 0.1175], ["Ga", 0.6667, 0.8333, 0.1175], ["Ga", 0.5, 0.0, 0.1175], ["Ga", 0.6667, 0.3333, 0.1175], ["Ga", 0.8333, 0.6667, 0.1175], ["Ga", 0.8333, 0.1667, 0.1175], ["N", 0.1667, 0.6667, 0.132], ["N", 0.3333, 1.0, 0.132], ["N", 0.1667, 0.1667, 0.132], ["N", 0.3333, 0.5, 0.132], ["N", 0.5, 0.8333, 0.132], ["N", 0.5, 0.3333, 0.132], ["N", 0.6667, 0.6667, 0.132], ["N", 0.8333, 1.0, 0.132], ["N", 0.6667, 0.1667, 0.132], ["N", 0.8333, 0.5, 0.132], ["N", 0.0, 0.8333, 0.132], ["N", 1.0, 0.3333, 0.132], ["Ga", 0.1667, 0.6667, 0.1763], ["Ga", 0.3333, 1.0, 0.1763], ["Ga", 0.1667, 0.1667, 0.1763], ["Ga", 0.3333, 0.5, 0.1763], ["Ga", 0.5, 0.8333, 0.1763], ["Ga", 0.5, 0.3333, 0.1763], ["Ga", 0.6667, 0.6667, 0.1763], ["Ga", 0.8333, 1.0, 0.1763], ["Ga", 0.6667, 0.1667, 0.1763], ["Ga", 0.8333, 0.5, 0.1763], ["Ga", 0.0, 0.8333, 0.1763], ["Ga", 1.0, 0.3333, 0.1763], ["N", 0.0, 0.5, 0.1907], ["N", 0.1667, 0.8333, 0.1907], ["N", 0.0, 0.0, 0.1907], ["N", 0.1667, 0.3333, 0.1907], ["N", 0.3333, 0.6667, 0.1907], ["N", 0.3333, 0.1667, 0.1907], ["N", 0.5, 0.5, 0.1907], ["N", 0.6667, 0.8333, 0.1907], ["N", 0.5, 0.0, 0.1907], ["N", 0.6667, 0.3333, 0.1907], ["N", 0.8333, 0.6667, 0.1907], ["N", 0.8333, 0.1667, 0.1907], ["Ga", 0.0, 0.5, 0.235], ["Ga", 0.1667, 0.8333, 0.235], ["Ga", 0.0, 0.0, 0.235], ["Ga", 0.1667, 0.3333, 0.235], ["Ga", 0.3333, 0.6667, 0.235], ["Ga", 0.3333, 0.1667, 0.235], ["Ga", 0.5, 0.5, 0.235], ["Ga", 0.6667, 0.8333, 0.235], ["Ga", 0.5, 0.0, 0.235], ["Ga", 0.6667, 0.3333, 0.235], ["Ga", 0.8333, 0.6667, 0.235], ["Ga", 0.8333, 0.1667, 0.235], ["N", 0.1667, 0.6667, 0.2495], ["N", 0.3333, 1.0, 0.2495], ["N", 0.1667, 0.1667, 0.2495], ["N", 0.3333, 0.5, 0.2495], ["N", 0.5, 0.8333, 0.2495], ["N", 0.5, 0.3333, 0.2495], ["N", 0.6667, 0.6667, 0.2495], ["N", 0.8333, 1.0, 0.2495], ["N", 0.6667, 0.1667, 0.2495], ["N", 0.8333, 0.5, 0.2495], ["N", 0.0, 0.8333, 0.2495], ["N", 1.0, 0.3333, 0.2495], ["H", 0.3333, 1.0, 0.2726], ["H", 0.1667, 0.1667, 0.2726], ["H", 0.3333, 0.5, 0.2726], ["H", 0.5, 0.8333, 0.2726], ["H", 0.6667, 0.6667, 0.2726], ["H", 0.6667, 0.1667, 0.2726], ["H", 0.8333, 0.5, 0.2726], ["H", 0.0, 0.8333, 0.2726], ["H", 1.0, 0.3333, 0.2726], ["Zr", 0.8698, 0.4763, 0.8027], ["O", 0.1595, 0.3426, 0.6769], ["O", 0.0192, 0.1168, 0.7953], ["O", 0.2586, 0.2004, 0.7222], ["O", 0.9494, 0.3414, 0.7923], ["Zr", 0.1972, 0.7024, 0.7054], ["Zr", 0.854, 0.0072, 0.93], ["O", 0.8329, 0.6533, 0.9585], ["O", 0.5568, 0.5863, 0.8538], ["O", 0.8245, 0.3609, 0.8457], ["O", 0.5071, 0.5304, 0.9573], ["O", 0.8132, 0.5533, 0.7657], ["Zr", 0.6848, 0.6521, 0.9273], ["O", 0.0956, 0.4089, 0.8594], ["O", 0.1482, 0.8229, 0.6735], ["O", 0.9252, 0.1356, 0.8468], ["Zr", 0.6598, 0.6251, 0.7529], ["O", 0.487, 0.1688, 0.724], ["O", 0.6749, 0.3082, 0.9572], ["O", 0.2263, 0.3513, 0.7766], ["O", 0.5846, 0.0667, 0.8465], ["O", 0.0212, 0.6504, 0.728], ["O", 0.4884, 0.5074, 0.6769], ["O", 0.3523, 0.6984, 0.9594], ["O", 0.2657, 0.6525, 0.9039], ["Zr", 0.5012, 0.6896, 0.6999], ["O", 0.4515, 0.7512, 0.7842], ["O", 0.5585, 0.5503, 0.7938], ["O", 0.6977, 0.2616, 0.8998], ["O", 0.4511, 0.5456, 0.7352], ["O", 0.5394, 0.0561, 0.7695], ["Zr", 0.3181, 0.8339, 0.9294], ["Zr", 0.0146, 0.8798, 0.8832], ["Zr", 0.4534, 0.3302, 0.7028], ["O", 0.6142, 0.4642, 0.8995], ["Zr", 0.1102, 0.2547, 0.8835], ["O", 0.7016, 0.3007, 0.784], ["Zr", 0.8485, 0.3156, 0.9356], ["O", 0.8504, 0.3382, 0.7306], ["O", 0.8715, 0.669, 0.8988], ["Ti", 0.4103, 0.08, 0.8607], ["O", 0.868, 0.1553, 0.6789], ["Ti", 0.878, 0.9895, 0.8192], ["O", 0.521, 0.6662, 0.909], ["O", 0.2314, 0.2786, 0.8457], ["Ti", 0.6826, 0.6545, 0.8212], ["O", 0.2245, 0.5422, 0.8108], ["O", 0.8204, 0.1448, 0.9597], ["Zr", 0.147, 0.862, 0.8206], ["Ti", 0.5253, 0.2285, 0.7645], ["Zr", 0.817, 0.4904, 0.7149], ["O", 0.3659, 0.1825, 0.9583], ["Zr", 0.3385, 0.5339, 0.9349], ["O", 0.807, 0.6685, 0.7188], ["Zr", 0.1066, 0.3291, 0.8151], ["O", 0.0367, 0.0572, 0.8994], ["O", 0.7448, 0.0318, 0.7976], ["O", 0.3526, 0.9441, 0.8196], ["O", 0.6962, 0.0397, 0.7278], ["O", 0.1859, 0.3829, 0.9583], ["Zr", 0.7856, 0.1801, 0.7642], ["O", 0.6881, 0.9883, 0.8937], ["Zr", 0.4894, 0.9859, 0.7219], ["O", 0.3659, 0.1989, 0.7791], ["Zr", 0.2216, 0.6205, 0.8568], ["O", 0.1343, 0.8235, 0.9091], ["Zr", 0.9917, 0.6539, 0.9342], ["O", 0.4705, 0.9984, 0.9562], ["O", 0.3949, 0.2014, 0.8934], ["O", 0.2979, 0.3934, 0.8994], ["O", 0.964, 0.1685, 0.7358], ["O", 0.7934, 0.8323, 0.9], ["Zr", 0.836, 0.982, 0.7087], ["O", 0.996, 0.9845, 0.676], ["O", 0.9778, 0.4879, 0.9611], ["O", 0.8103, 0.7734, 0.784], ["O", 0.783, 0.5652, 0.8336], ["O", 0.697, 0.8358, 0.8331], ["O", 0.4221, 0.9949, 0.899], ["O", 0.5954, 0.4099, 0.7375], ["O", 0.3952, 0.7658, 0.7262], ["Zr", 0.3129, 0.5631, 0.7661], ["O", 0.3375, 0.1587, 0.6731], ["Zr", 0.493, 0.1755, 0.9301], ["O", 0.6736, 0.7962, 0.7296], ["Zr", 0.7656, 0.169, 0.8673], ["O", 0.6618, 0.3828, 0.6793], ["O", 0.1243, 0.9472, 0.7822], ["Zr", 0.4343, 0.3725, 0.867], ["O", 0.162, 0.7882, 0.9616], ["O", 0.936, 0.4863, 0.9055], ["O", 0.9931, 0.4961, 0.68], ["O", 0.17, 0.5163, 0.7313], ["O", 0.9255, 0.221, 0.9058], ["Zr", 0.0228, 0.3353, 0.7063], ["Zr", 0.5954, 0.7977, 0.8744], ["O", 0.6715, 0.8395, 0.675], ["Zr", 0.1711, 0.9996, 0.6988], ["O", 0.2121, 0.988, 0.8595], ["Zr", 0.5211, 0.9187, 0.8087], ["O", 0.9617, 0.8861, 0.8384], ["O", 0.0398, 0.6828, 0.7933], ["O", 0.4889, 0.9801, 0.6778], ["O", 0.3271, 0.6643, 0.6741], ["O", 0.0989, 0.6947, 0.8509], ["O", 0.4298, 0.7723, 0.8496], ["O", 0.9897, 0.0091, 0.9582], ["Zr", 0.1675, 0.1409, 0.7638], ["O", 0.7044, 0.8312, 0.9557], ["Zr", 0.9764, 0.7667, 0.7582], ["Zr", 0.7821, 0.4724, 0.8769], ["O", 0.4943, 0.2581, 0.843], ["O", 0.0189, 0.9564, 0.7323], ["O", 0.2577, 0.9023, 0.7244]]}, "definitions": "The barrier for holes is the channel's valence edge less the insulator's, and that for electrons is the insulator's conduction edge less the channel's. By our own rule, the glass's valence edge passes over one filled level for every 20 anions, which in oxides usually puts it 0.2 to 0.7 eV under the highest, and with nitrogen can put it further. Its conduction edge passes over up to as many empty levels that are spread over fewer than ten atoms.", "run_times": ["r²SCAN and HSE06 on the channel's crystal (4 atoms): 11 s on 16 vCPUs (Intel Xeon).", "melt, quench and vibrations of the glass with PET-MAD, 6 runs (99 atoms): 1,673 to 2,534 s each on 4 vCPUs (AMD EPYC, Intel Xeon).", "r²SCAN relaxation of the glass in the DFT code, 6 runs (99 atoms): 88 to 442 s each on 16 vCPUs (AMD EPYC, Intel Xeon).", "levels of the glass in the DFT code, once with HSE06 and twice with dielectric-dependent PBE0, 6 runs (99 atoms): 208 to 513 s each on 16 vCPUs (AMD EPYC, Intel Xeon).", "melt and quench of the insulator on the channel with PET-MAD, 10 runs (282 atoms): 1,177 to 1,842 s each on 16 vCPUs (AMD EPYC).", "r²SCAN relaxation of the stack in the DFT code, 10 runs (372 atoms): 334 to 825 s each on 16 vCPUs (AMD EPYC, Intel Xeon)."]}